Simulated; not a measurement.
{"step": "AlClI3* → AlI3* + Cl*", "face": "Ni₂Al₃(10-11)", "about": "Part of a network of reactions for the thermal atomic layer deposition of Ni2Al3 on itself. The slab was cut from the crystal at rev-vdW-DF2's lattice (a = 4.023, c = 4.895 Å), and is 8.5 Å thick, with its lowest 56% of atoms held and Al outermost. In rev-vdW-DF2 it had the lowest surface energy of 27 endings of 9 low-index faces that aren't polar, each in its smallest cell, at chemical potentials midway between those of the film's equilibria with its two neighbouring solids. In rev-vdW-DF2's tests of this slab with Cl, CO and an adatom, a finer k-mesh than the energies' moved an energy of adsorption by up to 0.01 eV (0.9%), a wider cell (where the site was the same) by 0.01 eV (0.9%), and more held layers by 0.04 eV (2.9%), where the percentages are of those energies' mean size.", "method": "Plane-wave PAW DFT in our DFT code. rev-vdW-DF2 made the structures and vibrations, from starts that learned potentials proposed, and r²SCAN+rVV10, optB88-vdW and RPBE are single points on those structures. optB88-vdW is close kin to rev-vdW-DF2, so their agreement shows little, and RPBE has no dispersion, so it binds large fragments too weakly. A star marks what is adsorbed. Each fragment is alone in its cell on a clean face, where a film that grows is crowded and rough. Energies are electronic, with no zero-point energy unless they say so. The slab is Al60Ni30, with its lowest 50 atoms held, in a cell of 1.21 nm² by 25 Å, with a dipole correction. Its k-mesh is 2×2 shifted for structures and 3×3 for energies, which are extrapolated from a Gaussian smearing of 0.2 eV. Each energy had a search for lower electronic states. rev-vdW-DF2's also tested for a magnet, and the other methods have spin only where it found one. Wavenumbers are with the slab held still, so by the reduced mass the stretch of a bond to one of its atoms is too low, by up to about half where that atom is much the lighter. Reactants and products are each at their lowest found, and apart, from runs that aren't among those timed here. For a metal complex that any cycle doses, a whole silane, H2, O2, O3 and N2O, that is only among the forms in which it lands from the gas. Atoms count as bonded within 1.22 times the sum of their covalent radii plus 0.1 Å, and hollows of different stacking aren't told apart.", "search": "The learned potential PET-MAD began 18 scans and 40 guesses with the bonds half made, and refined the lowest, which it also tried at 24 other places. Another learned potential climbed from 32 copies of the lowest tops. DFT tried 3 of the lowest paths, and a lower one may exist. Moves between sites and conformers are taken to be faster than the step. One calculator jumped between all these structures, which is the likely cause of any warning on its trajectory's energy.", "known_errors": ["Against 15 barriers of small molecules on Ru, Rh, Ir and NiAl, derived from measurements (three are those of functionals that match molecular beams, one of them RPBE), the mean absolute error was 0.41 eV (46% of the mean size) in rev-vdW-DF2, 0.50 (55%) in r²SCAN+rVV10, 0.35 (39%) in optB88-vdW and 0.16 (18%) in RPBE. On average rev-vdW-DF2 put the 7 from the gas 0.56 eV (77%) too low, the 5 splittings on the surface 0.29 eV (31%) too low and the 3 recombinations 0.28 eV (22%) too high. In rev-vdW-DF2, 29 differences between them of over 0.2 eV (0.87 on average) were 58% off, and 86% had the right sign. So rev-vdW-DF2 missed our pass mark (0.2 eV and 25%, with differences under 50% off and 85% right in sign). RPBE met it. Trends between faces are barely tested. No measured case had a halogen, a precursor or a large ligand, or was on Mo or a silicide.", "In all 26 whole reactions that were checked against tabulated enthalpies (of metal halides, carbonyls and RuO₄), all four methods put the way from the gaseous precursor to the film too far uphill, by a mean 1.6 to 1.9 eV a molecule (47% to 57% of the mean size). Their spread doesn't show this error, and how it's shared among the steps is unknown.", "A random 162 steps were searched again on PET-MAD alone, about three times as hard and from another seed. In rev-vdW-DF2 its top was over 0.1 eV lower (about 14% of a typical barrier) in 24, and that much higher in 11. Only 10 of the lower ones were converged saddles that lead to the products, and those were at most 0.5 eV lower.", "As a test of the program alone, VASP made r²SCAN+rVV10 single points on the same structures for 1099 steps of smaller fragments without spin. Its barriers differed from our DFT code's by a mean 0.004 eV (0.6% of their mean size), and by at most 0.03."], "outcome": "On the lowest proposed path DFT couldn't converge this step's saddle, so the barrier is only an estimate, which may be too high or too low. The top is no stationary point: DFT relaxed it with its reacting coordinates held where PET-MAD's path was highest, and with springs on any other bond within the adsorbate that was about to part. ", "reaction_energy_eV": {"rev-vdW-DF2": -0.53, "r²SCAN+rVV10": -0.64, "optB88-vdW": -0.54, "RPBE": -0.84, "range": "0.31 eV, 49% of their mean size (0.11 eV without RPBE)", "signs": "agree"}, "in_rev-vdW-DF2": {"apart": {"AlClI3*": "Al to 1 Al; Cl to 1 Al; I to 1 Al (×3)", "AlI3*": "Al to 1 Al; I to 1 Al (×2)", "Cl*": "Cl to 2 Al"}, "at_the_top": {"bonds_to_the_slab_Å": {"Al1–Al(s)": [2.6], "Cl2–Al(s)": [2.21], "I3–Al(s)": [2.68], "I4–Al(s)": [2.71], "I5–Al(s)": [2.74]}, "own_bonds_Å": {"Al1–I3": 3.12, "Al1–I4": 2.98, "Al1–I5": 2.89}, "bader_charge_e": -2.33, "bader_charges_e": {"Al1": 0.61, "Cl2": -0.84, "I3": -0.69, "I4": -0.69, "I5": -0.71}, "work_function_eV": {"clean": 3.87, "with_it": 4.53}, "largest_move_of_a_slab_atom_Å": 0.37, "wavenumbers_cm-1": "17 27 34 39 44 50 56 72 74 82 105 127 146 228 270", "structure_Å": "Al1 0.00 0.00 2.45; Cl2 3.18 0.97 2.41; I3 0.81 -2.99 2.80; I4 -0.31 2.94 2.84; I5 -2.75 -0.80 2.81; Al(s) 0.36 -0.04 -0.13; Al(s) 3.01 0.67 0.22; Al(s) 1.02 -2.69 0.15; Al(s) -0.41 2.63 0.14; Al(s) -2.35 -0.60 0.11"}}, "notes": ["In rev-vdW-DF2, r²SCAN+rVV10, optB88-vdW, RPBE the top lies below the reactants or the products, so the barrier is at least the rise to the higher of those."], "run_times": ["a search for a fragment's poses with the learned potential PET-MAD (95 atoms): 773 s on 16 vCPUs (Intel Xeon).", "a search for a step's saddles with the learned potential PET-MAD (95 atoms): 1,569 s on 16 vCPUs (AMD EPYC).", "rev-vdW-DF2 search for a saddle and its ends in our DFT code, with the learned potential PET-MAD choosing the steps, 2 runs (95 atoms): 209 to 761 s each on 16 vCPUs (AMD EPYC).", "rev-vdW-DF2 relaxation of a slab in our DFT code (90 atoms): 31 s on 16 vCPUs (AMD EPYC).", "rev-vdW-DF2 single point on a slab in our DFT code, with a search for lower electronic states, 3 runs (90 to 95 atoms): 43 to 1,043 s each on 16 vCPUs (Intel Xeon).", "r²SCAN+rVV10 single point on a slab in our DFT code, with a search for lower electronic states, 2 runs (90 to 95 atoms): 135 to 187 s each on 16 vCPUs (AMD EPYC).", "optB88-vdW single point on a slab in our DFT code, with a search for lower electronic states, 2 runs (90 to 95 atoms): 32 to 79 s each on 16 vCPUs (AMD EPYC, Intel Xeon).", "RPBE single point on a slab in our DFT code, with a search for lower electronic states, 2 runs (90 to 95 atoms): 41 to 42 s each on 16 vCPUs (AMD EPYC).", "searches for saddles and their ends with a learned potential, and not DFT (95 atoms): 14 s on one shared H100.", "rev-vdW-DF2 force constants of an adsorbate by finite differences in our DFT code (95 atoms): 835 s on 16 vCPUs (Intel Xeon)."]}